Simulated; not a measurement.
{"formula": "ZnInMoF6", "space_group": "P312", "property": "refractive index and optical absorption", "method": {"name": "r²SCAN+U by independent particles, moved to HSE06's gap, without excitons, local fields, phonons or spin–orbit coupling", "program": "dft", "known_error": "We have no test on magnets, and in our tests on 54 other crystals with direct gaps over 1.2 eV, it missed the refractive index measured below the gap by 3% on average."}, "notes": ["In a magnet one shift for all transitions is crude, and those within an ion's own shell, which colour many such crystals, are missing.", "Spin–orbit coupling, which is left out, may change the gap and this spectrum.", "The onsets share the error of HSE06's gap. In our one test on a magnet of a 4d or 5d metal HSE06's gap was about 2 eV wider than the measured one, and in 44 magnetic insulators of 3d metals it missed by 0.7 eV on average.", "The remaining notes are on the crystal's structure and ground state.", "The gap in r²SCAN+U may be too narrow, but a U on Mo or W can also open a gap in a crystal that is really a metal.", "r²SCAN+U can choose the wrong magnetic order, or give one to a crystal that really has none."], "caution": "The crystal's structure or ground state is in some doubt; see the notes after the results.", "values": {"refractive_index_at_long_wavelengths": 1.67, "electronic_permittivity": 2.79, "refractive_index_at_589_nm": 1.71, "refractive_index_at_589_nm_by_polarisation": {"across c": 1.72, "along c": 1.69}, "birefringence_at_long_wavelengths": 0.023, "birefringence_at_589_nm": 0.03, "abbe_number": 20, "onset_of_direct_absorption_at_1_per_μm_eV": 4.06, "onset_above_band_gap_eV": 0.17, "onset_of_direct_absorption_at_10_per_μm_eV": 4.39, "direct_absorption_at_589_nm_per_μm": 0, "efficiency_of_an_ideal_solar_cell_0.5_μm_thick_by_direct_absorption_percent": 0.0}, "structure": {"cell": {"a": 5.499, "c": 5.883}, "sites": [["Zn", "1a", 0, 0, 0], ["In", "1d", "1/3", "2/3", 0.5], ["Mo", "1e", "2/3", "1/3", 0], ["F", "6l", 0.3293, 0.0308, 0.1842]], "relaxed_in": "r²SCAN+U (U = 2.7 eV on Mo)", "starting_structure": "a calculated one from the Alexandria database"}, "ground_state": {"method": "r²SCAN+U", "program": "dft", "energy_above_hull_meV_per_atom": 63, "magnetic_order": "ferromagnetic", "kind_of_order_is_decided_in_this_method": false}, "notes_on_the_results": {"notes": ["Every transition is moved up by 0.28 eV, which makes the least direct gap 4.05 eV, as in HSE06. The band gap in HSE06 is 3.89 eV, and without phonons nothing is absorbed between the two.", "The transition across r²SCAN+U's least direct gap, at M, is allowed: its Kane energy 2|p|²/m is 1.09 eV, as a mean over polarisations (1.6 across c and 0.00 along c).", "Some polarisation reaches 1 per μm at 4.05 eV, and at 4.36 eV all of them do, a spread of 0.30 eV. By axis, it is first reached at 4.05 eV across c and 4.36 eV along c.", "Up to 11 eV, the mean ε₂, smoothed by 0.1 eV, has peaks of 2.7 at 5.2 eV, 2.5 at 6.4 eV, 2.3 at 8.7 eV and 2.3 at 9.4 eV.", "The remaining notes are on the crystal's structure and ground state.", "The lowest calculated mixture of competing phases rests on the fitted energy of Mo, with which that metal's compounds are usually off by 0.1 eV for each of its atoms, and seldom by over 0.3. Alloys and other metal-rich compounds of Mo are left out in r²SCAN+U, and one of them might lower the mixture.", "The magnetic order is undecided, since the lowest states are too close to rank with confidence.", "The gap depends on the order: in r²SCAN+U and on the same k-points, another state, with opposed spins and no net moment, has a gap that is 0.21 eV wider."]}, "run_times": {"this_property": ["HSE06 single point with band energies (9 atoms, 4×4×4 k-mesh, bands at 1 k-point, spin-polarised): 23 s on 16 vCPUs (AMD EPYC).", "PBEsol+U single point (9 atoms, 3×3×3 k-mesh, spin-polarised): 7 s on 4 vCPUs (AMD EPYC).", "HSE06 single point (9 atoms, 4×4×4 k-mesh, spin-polarised): 18 s on 16 vCPUs (AMD EPYC).", "r²SCAN+U single point with independent-particle optics (9 atoms, 384 k-points, 79 bands, k·p interpolation between the k-points, spin-polarised): 97 s on 4 vCPUs (AMD EPYC).", "r²SCAN+U single point with independent-particle optics (9 atoms, 384 k-points, 1 k-point for the optics, 23 empty bands, spin-polarised): 68 s on 4 vCPUs (AMD EPYC).", "Together these used 22 vCPU-minutes."]}}